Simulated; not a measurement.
{"formula": "KOsOCl4", "space_group": "C2/m", "property": "refractive index and optical absorption", "method": {"name": "r²SCAN+rVV10 by independent particles, moved to HSE06's gap, without excitons, local fields, phonons or spin–orbit coupling", "program": "dft", "known_error": "We have no test on magnets, and in our tests on 54 other crystals with direct gaps over 1.2 eV, it missed the refractive index measured below the gap by 3% on average."}, "notes": ["The shift exceeds the gap that it corrects, so the strength of the absorption near the edge is uncertain. Where that absorption is strong, the index is uncertain too, even at long wavelengths. In a magnet one shift for all transitions is crude, and those within an ion's own shell, which colour many such crystals, are missing. Its magnetic order, with its orbitals, has less symmetry than the given structure, and so adds to any difference between polarisations. Domains, or warmth, would average that part out. Local fields would lower the index and the absorption most for light polarised perpendicular to its layers. In our tests on four layered semiconductors, that index less the one within the layers was 0.2 to 0.6 too high, so a large birefringence may be half the real one, and a small one many times too small or of the wrong sign. If p, d or f levels of Os form a band edge, spin–orbit coupling mixes them, which can brighten a weak or forbidden transition, though not one that parity forbids, and can shrink the spread between polarisations.", "Spin–orbit coupling, which is left out, may change the gap and this spectrum.", "The onsets share the error of HSE06's gap. In our one test on a magnet of a 4d or 5d metal HSE06's gap was about 2 eV wider than the measured one, and in 44 magnetic insulators of 3d metals it missed by 0.7 eV on average.", "The remaining notes are on the crystal's structure and ground state.", "Without a U, the gap in r²SCAN+rVV10 of a compound with moments on an open d shell can be several times too narrow.", "The magnetic orders were compared without spin–orbit coupling, which is strong on Os, and can change which is lowest.", "r²SCAN+rVV10 can choose the wrong magnetic order, or give one to a crystal that really has none."], "values": {"refractive_index_at_long_wavelengths": 2.5, "electronic_permittivity": 6.48, "refractive_index_at_589_nm": 3.4, "refractive_index_at_589_nm_by_polarisation": {"nearly perpendicular to the bc plane": 2.15, "at 7° from c": 2.31, "along b": 5.73}, "birefringence_at_long_wavelengths": 1.008, "birefringence_at_589_nm": 3.577, "abbe_number": null, "onset_of_direct_absorption_at_1_per_μm_eV": 1.54, "onset_above_band_gap_eV": 0.01, "onset_of_direct_absorption_at_10_per_μm_eV": 2.25, "direct_absorption_at_589_nm_per_μm": 0.24, "efficiency_of_an_ideal_solar_cell_0.5_μm_thick_by_direct_absorption_percent": 27.5}, "structure": {"cell": {"a": 12.131, "b": 3.736, "c": 7.149, "beta": 108.06}, "sites": [["K", "2a", 0, 0, 0], ["Os", "2d", 0, 0.5, 0.5], ["O", "2c", 0, 0, 0.5], ["Cl", "4i", 0.3539, 0, 0.1947], ["Cl", "4i", 0.3599, 0, 0.6613]], "relaxed_in": "r²SCAN+rVV10", "starting_structure": "a calculated one from the Open Quantum Materials Database"}, "ground_state": {"method": "r²SCAN+rVV10", "program": "dft", "energy_above_hull_meV_per_atom": 0, "magnetic_order": "antiferromagnetic"}, "notes_on_the_results": {"notes": ["Every transition is moved up by 1.07 eV, which makes the least direct gap 1.54 eV, as in HSE06. That is also its band gap, to within 0.02 eV.", "The transition across r²SCAN+rVV10's least direct gap is weak: its Kane energy 2|p|²/m is 0.09 eV, as a mean over polarisations. The first transition at that point whose mean Kane energy is 1 eV or more lies 0.74 eV higher.", "Some polarisation reaches 1 per μm at 1.54 eV, and at 2.46 eV all of them do, a spread of 0.92 eV. The first polarisation lies at 39° from b and the last nearly perpendicular to the bc plane, 50° apart. In between, the strongest absorption falls back to 0.12 per μm, at 2.16 eV.", "Up to 9 eV, the mean ε₂, smoothed by 0.1 eV, has 7 peaks, of which the lowest in energy and the most prominent are 1.5 at 1.7 eV, 20 at 2.3 eV, 3.5 at 5.7 eV and 3.4 at 7.4 eV.", "Light of 589 nm lies above the direct gap, so the index there is the real part of a complex one, which we haven't tested and which can change fast with the wavelength. The mean index doesn't rise from 656 nm to 486, where it is 2.94 and 2.33, so it has no Abbe number.", "The mean indices, the absorption, its onsets and the efficiency are from n and k averaged over the three principal polarisations, whose permittivities are the eigenvalues of the complex tensor. The electronic permittivity is the mean of those eigenvalues in the static limit, and so needn't be the mean index squared. At 589 nm the three polarisations have indices of 2.15, 2.31 and 5.73, and coefficients 4πk/λ of 0.41, 0.13 and 0.18 per μm. The onsets that are given for single polarisations are for linear ones, which needn't be these. Where the polarisations differ much, a real film or powder can be far from their mean, depending on its grains' size and orientation.", "Sunlight (AM1.5G) offers 28.1 mA/cm² above the band gap of 1.53 eV, of which a film 500 nm thick on a mirror, with no reflection at its front, absorbs 24.4. With only the radiative loss of a perfect absorber with that gap, a film's efficiency would be 27.5%. That is as uncertain as the absorption near the edge."]}, "run_times": {"this_property": ["HSE06 single point with band energies (14 atoms, 36 k-points, bands at 7 k-points, spin-polarised): 47 s on 16 vCPUs (Intel Xeon).", "r²SCAN+rVV10 single point with independent-particle optics (14 atoms, 144 k-points, 128 bands, k·p interpolation between the k-points, spin-polarised): 57 s on 16 vCPUs (AMD EPYC).", "r²SCAN+rVV10 single point with independent-particle optics (14 atoms, 144 k-points, 1 k-point for the optics, 28 empty bands, spin-polarised): 85 s on 16 vCPUs (Intel Xeon).", "Together these used 50 vCPU-minutes."]}}